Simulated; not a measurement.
{"fragment": "SiCl2CH3", "formula": "SiCH3Cl2", "face": "NiSi(010)", "about": "Part of a network of reactions for the thermal atomic layer deposition of NiSi on itself. The slab was cut from the crystal at rev-vdW-DF2's lattice (a = 5.156, b = 3.364, c = 5.600 Å), and is 6.7 Å thick, with its lowest 40% of atoms held and Ni and Si outermost. In rev-vdW-DF2 its surface energy is 16% above that of the lowest face that was tried, (111), at chemical potentials midway between those of the film's equilibria with its two neighbouring solids. In rev-vdW-DF2's tests of this slab with Cl, CO and an adatom, a finer k-mesh than the energies' moved an energy of adsorption by up to 0.01 eV (0.9%), a wider cell (where the site was the same) by 0.05 eV (3.9%), and more held layers by 0.03 eV (2.3%), where the percentages are of those energies' mean size. Large adsorbates in the wide cell also shift the top atoms sideways, by up to 0.5 Å, which those tests don't cover. ", "method": "Plane-wave PAW DFT. rev-vdW-DF2 made the structures and vibrations, from starts that learned potentials proposed, and r²SCAN+rVV10, optB88-vdW and RPBE are single points on those structures. optB88-vdW is close kin to rev-vdW-DF2, so their agreement shows little, and RPBE has no dispersion, so it binds large fragments too weakly. A star marks what is adsorbed. Each fragment is alone in its cell on a clean face, where a film that grows is crowded and rough. Energies are electronic, with no zero-point energy unless they say so. The slab is Ni40Si40, with its lowest 32 atoms held, in a cell of 1.16 nm² by 25 Å, with a dipole correction. Its k-mesh is 2×2 shifted for structures and 3×3 shifted for energies, which are extrapolated from a Gaussian smearing of 0.2 eV. Each energy had a search for lower electronic states. rev-vdW-DF2's also tested for a magnet, and the other methods have spin only where it found one. Free molecules and solids were relaxed in rev-vdW-DF2 too, in cells and meshes of their own, and each method has one cutoff for them and the slab. Atoms count as bonded within 1.22 times the sum of their covalent radii plus 0.1 Å, and hollows of different stacking aren't told apart. Wavenumbers are with the slab held still, so by the reduced mass the stretch of a bond to one of its atoms is too low, by up to about half where that atom is much the lighter.", "search": "The learned potential PET-MAD relaxed 112 starts, which were made by docking it at random sites. It then tried 64 changes to the lowest. Another learned potential relaxed 144 more starts. DFT relaxed 5 of the proposed structures.", "known_errors": ["Against 9 binding energies of H, O and small molecules on Ru, Rh and Ir, derived from measurements, the mean absolute error was 0.33 eV (29% of the mean size) in rev-vdW-DF2, 0.49 (43%) in r²SCAN+rVV10, 0.33 (29%) in optB88-vdW and 0.29 (25%) in RPBE. In rev-vdW-DF2, all of them were too strong. RPBE's error is mostly that of NH₃ and two alkanes, which it binds too weakly or not at all. In rev-vdW-DF2, 7 differences between them of over 0.2 eV (0.61 on average) were 25% off, and 100% had the right sign. So rev-vdW-DF2 missed our pass mark (0.2 eV and 25%, with differences under 50% off and 85% right in sign). Trends between faces are barely tested. No measured case had a halogen, a precursor or a large ligand, or was on Mo or a compound.", "A random 75 early fragments were searched again, about three times as hard and from another seed. In rev-vdW-DF2 that found a state over 0.1 eV lower (3% of a mean formation energy) in 6 of them, by at most 0.8 eV. The larger ones among them had had about 50 to 65 starts on PET-MAD, where later ones have 112."], "first_starts_that_became_something_else_on_PET-MAD": {"SiClCH3* + Cl*": 9, "SiCH3* + 2 Cl*": 3}, "formation_energy_eV": {"reaction": "CH4(g) + SiH4(g) + 2 HCl(g) → SiCl2CH3* + 3.5 H2(g)", "rev-vdW-DF2": -2.57, "r²SCAN+rVV10": -2.79, "optB88-vdW": -2.66, "RPBE": -1.37, "range": "1.42 eV, 60% of their mean size (0.22 eV without RPBE)", "signs": "agree"}, "in_rev-vdW-DF2": {"bonded": "Si to 1 Si; Cl to 1 Ni", "bonds_to_the_slab_Å": {"Si5–Si(s)": [2.35], "Cl6–Ni(s)": [2.53]}, "own_bonds_Å": {"C1–H2": 1.1, "C1–H3": 1.1, "C1–H4": 1.1, "C1–Si5": 1.86, "Si5–Cl6": 2.14, "Si5–Cl7": 2.09}, "bader_charge_e": -0.25, "bader_charges_e": {"C1": -0.73, "H2": 0.04, "H3": 0.04, "H4": 0.03, "Si5": 1.83, "Cl6": -0.72, "Cl7": -0.75}, "work_function_eV": {"clean": 5.01, "with_it": 4.69}, "d_band_centre_of_the_bonded_atoms_when_clean_eV": -1.77, "largest_move_of_a_slab_atom_Å": 0.17, "wavenumbers_cm-1": "27 47 70 99 119 139 166 179 188 290 427 476 701 769 775 1233 1393 1395 2942 3025 3033", "poses_and_their_eV_above_it_on_the_structures_mesh": [["Si to 1 Si; Cl to 1 Ni", 0.0], ["Si to 1 Si; Cl to 1 Ni", 0.03], ["Si to 1 Si", 0.1]], "structure_Å": "C1 0.00 0.00 3.54; H2 -0.38 -0.26 4.53; H3 1.10 -0.07 3.54; H4 -0.28 1.04 3.31; Si5 -0.69 -1.15 2.24; Cl6 -2.81 -1.01 2.40; Cl7 -0.26 -3.11 2.81; Si(s) 0.06 -0.79 0.04; Ni(s) -3.55 -1.64 0.06"}, "run_times": ["a search for a fragment's poses with the learned potential PET-MAD (87 atoms): 351 s on 16 vCPUs (AMD EPYC).", "relaxations with a learned potential, and not DFT (87 atoms): 22 s on one shared H100.", "rev-vdW-DF2 relaxation of a slab, 6 runs (80 to 87 atoms): 40 to 398 s each on 16 vCPUs (AMD EPYC, Intel Xeon).", "rev-vdW-DF2 single point on a slab, with a search for lower electronic states, 4 runs (80 to 87 atoms): 38 to 545 s each on 16 vCPUs (AMD EPYC, Intel Xeon).", "r²SCAN+rVV10 single point on a slab, with a search for lower electronic states, 2 runs (80 to 87 atoms): 163 to 477 s each on 16 vCPUs (AMD EPYC, Intel Xeon).", "optB88-vdW single point on a slab, with a search for lower electronic states, 2 runs (80 to 87 atoms): 35 to 139 s each on 16 vCPUs (AMD EPYC, Intel Xeon).", "RPBE single point on a slab, with a search for lower electronic states, 2 runs (80 to 87 atoms): 28 to 45 s each on 16 vCPUs (AMD EPYC).", "rev-vdW-DF2 force constants of an adsorbate by finite differences in the DFT code, 2 runs (87 atoms): 473 to 996 s each on 16 vCPUs (Intel Xeon)."]}